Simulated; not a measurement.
{"material": "amorphous Hf₃₁Zr₂₄Mg₂₃Al₂₂ oxide", "nominal_atomic_percent": {"Al": 8.27, "Hf": 11.65, "Mg": 8.65, "O": 62.41, "Zr": 9.02}, "how_its_cells_were_made": "The learned potential PET-MAD-S 1.6 cooled 6 melts of about 98 atoms (starting temperature 4100 to 4400 K) at 91 to 97 K/ps, with its pressure corrected to DFT's, to 45% of their starting temperature, and then to 300 K in a few ps. VASP, in r²SCAN+rVV10 without spin, then relaxed each glass's atoms and volume at 0 K. Springs kept the hot anions from pairing. So fast a quench leaves more disorder than a real glass has, and the composition may really crystallise or unmix.", "cell": "Number 3 of 6. One cell's values scatter about the glass's.", "atoms_in_the_cell": {"Al": 8, "Hf": 12, "Mg": 9, "O": 63, "Zr": 9}, "structure": {"method": "A learned potential's quench, last relaxed in r²SCAN+rVV10 by our DFT code.", "cubic_cell_side_angstrom": 10.714, "positions_angstrom": {"Al": [[1.23, 7.83, 8.09], [8.28, 6.44, 9.51], [2.94, 0.52, 9.66], [2.2, 4.35, 7.64], [1.45, 4.63, 1.81], [3.54, 0.79, 3.97], [9.45, 4.05, 0.42], [0.55, 6.25, 10.04]], "Hf": [[6.14, 9.46, 4.64], [2.76, 4.29, 4.79], [3.9, 2.94, 1.87], [9.26, 10.3, 3.27], [9.87, 4.79, 3.76], [5.03, 10.64, 1.24], [8.61, 1.34, 0.59], [7.07, 7.92, 1.2], [3.68, 1.28, 6.77], [6.69, 7.3, 6.99], [2.42, 8.07, 0.6], [6.47, 5.83, 4.24]], "Mg": [[10.43, 2.29, 5.3], [4.15, 6.14, 2.51], [7.66, 9.77, 9.45], [1.31, 1.04, 1.51], [8.25, 0.96, 6.54], [3.44, 7.26, 5.95], [6.78, 4.82, 1.53], [10.08, 9.25, 0.32], [9.43, 7.69, 5.9]], "O": [[10.29, 0.77, 6.9], [0.85, 3.71, 4.61], [8.62, 8.82, 2.05], [7.96, 3.31, 0.99], [7.89, 0.87, 2.49], [2.92, 8.25, 7.9], [0.82, 8.04, 9.86], [10.44, 4.22, 1.82], [1.97, 2.9, 1.34], [9.83, 5.79, 5.59], [10.69, 0.59, 4.29], [4.43, 0.14, 8.51], [9.69, 5.63, 10.35], [2.4, 5.58, 6.34], [9.35, 0.06, 9.79], [8.48, 8.11, 10.28], [0.8, 8.81, 1.68], [7.48, 1.52, 8.27], [6.65, 5.28, 6.22], [4.0, 7.16, 10.42], [2.96, 4.66, 2.73], [3.14, 0.32, 2.33], [4.1, 1.57, 10.7], [5.99, 6.71, 2.42], [8.98, 3.0, 3.97], [0.65, 3.47, 8.01], [5.43, 1.59, 2.32], [8.23, 4.77, 8.52], [4.38, 5.88, 4.53], [6.5, 9.03, 8.08], [2.14, 8.53, 5.05], [7.9, 10.42, 4.96], [6.03, 3.74, 9.23], [6.96, 2.23, 5.6], [3.43, 9.71, 10.58], [1.67, 5.95, 0.59], [2.41, 0.53, 5.32], [7.46, 7.67, 5.09], [4.83, 4.52, 0.98], [2.9, 3.11, 6.49], [8.2, 5.64, 3.09], [1.3, 0.63, 10.31], [10.29, 8.78, 4.42], [5.14, 8.25, 5.89], [4.89, 0.28, 5.03], [9.07, 3.18, 6.66], [0.83, 5.96, 3.24], [10.15, 0.43, 1.59], [2.14, 1.0, 8.08], [6.94, 6.14, 10.7], [3.21, 4.52, 9.04], [3.04, 7.71, 2.41], [0.79, 6.08, 8.3], [6.74, 0.64, 0.02], [6.13, 4.05, 3.32], [0.13, 8.65, 7.05], [5.29, 6.69, 8.28], [5.19, 2.4, 7.37], [5.84, 9.42, 2.67], [8.56, 7.07, 7.76], [9.92, 2.62, 10.23], [3.61, 2.55, 3.93], [5.92, 9.05, 0.03]], "Zr": [[4.79, 5.3, 9.78], [5.73, 1.76, 9.25], [1.21, 7.86, 3.42], [4.65, 8.63, 8.98], [0.16, 1.46, 8.81], [7.04, 3.51, 7.26], [7.07, 2.33, 3.67], [9.88, 4.86, 7.38], [0.78, 10.07, 5.71]]}}, "density": {"method": "The volume that VASP's r²SCAN+rVV10 gave after the learned potential's quench.", "known_error": "It was 4% from the measured density (root mean square) in 45 oxide glasses and dense films.", "g_per_cm3": 5.95}, "thermal_conductivity": {"method": "Calculated by the harmonic theory of Allen and Feldman, in r²SCAN+rVV10 without spin, by our plane-wave PAW DFT code. That relaxed the cell's atoms again at its volume, to 0.003 eV/Å, and found its force constants by perturbation theory, at 500 eV and Γ. They were interpolated to 4×4×4 wavevectors, with the long-ranged forces of the Born charges. A mode's diffusivity sums its couplings to the others by the heat flux, and we gave that sum's delta function a Gaussian's standard deviation of 1.2 meV, which is four spacings of the lower half of the modes. The modes have Bose–Einstein statistics, and the structure is frozen at every temperature. Anharmonicity, the long free paths of sound waves, any electrons' heat and a film's interfaces are left out.", "known_error": "It usually reads low, and it failed its check on films. For about 55 bulk oxide glasses at room temperature, it gave a median 0.8 of the measured value, and 0.65 to 1.1 for eight in ten. About a quarter of those were measured as diffusivities, which we multiplied by our own heat capacities. For 19 oxide and nitride films the median was 0.8 too, but that range was 0.5 to 1.6, and it predicted the changes between one laboratory's films no better than assuming none. In–Zn and In–Ga–Zn oxides read 0.45 to 0.75, and no oxide of Hf or Zr could be checked. Other temperatures are nearly unchecked, and the cold values can be much lower still, as Si₃N₄'s was at 100 K.", "at_300_k_w_per_m_k": 0.914, "along_x_y_and_z_at_300_k_w_per_m_k": [0.971, 0.87, 0.902], "by_temperature_w_per_m_k": {"100 K": 0.428, "150 K": 0.611, "200 K": 0.747, "250 K": 0.844, "300 K": 0.914, "400 K": 1.0, "500 K": 1.05, "600 K": 1.08}}, "dielectric_response": {"method": "Perturbation theory in r²SCAN+rVV10 by our DFT code, on a shifted 2×2×2 mesh, with the ions' part from the harmonic modes at Γ. One soft mode can dominate that part in a cell.", "known_error": "These weren't themselves checked against measurements. In 356 oxide cells both constants were a median 2% above those of a method in VASP, whose static constant erred by about 25% against measured oxides. That one was 1.6 to 1.8 times too high for five of nine films with much La or Zr, and only 0.4 to 0.6 of the four highest measured constants, those of Nb₂O₅, SrTa₂O₆, LaLuO₃ and a bismuth borate.", "electronic_dielectric_constant": 3.79, "static_dielectric_constant": 15.6, "mean_born_charges_e": {"Al": 2.85, "Hf": 4.75, "Mg": 2.15, "O": -2.26, "Zr": 4.82}}, "run_times": ["r²SCAN+rVV10 relaxation, perturbation theory with a field and Allen–Feldman sums in our DFT code (101 atoms): 640 s on 16 vCPUs (AMD EPYC)."]}